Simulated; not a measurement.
{"formula": "Fe4GeO8", "space_group": "C2/m", "property": "electric field gradients and quadrupole couplings", "method": {"name": "r²SCAN+U (U = 2.5 eV on Fe)", "program": "dft", "known_error": "In our tests on 74 crystals, none a known magnet or with a U, 83 quadrupole couplings lay typically 10% from the measured ones, but small ones can be far off, and in four salts with nearly degenerate d orbitals Fe's Mössbauer splittings were mostly 1.6 to 3 times too large."}, "notes": ["The gradients are for atoms at rest. Vzz is the tensor's principal value of largest size. A coupling is the size of eQVzz/h, for the isotope's tabulated quadrupole moment Q (Stone, IAEA, INDC(NDS)-0833, 2021). A site's number counts its element's sites in the structure's order.", "The gradients are those of the magnetic state, whose order, uneven filling of the orbitals or slight distortion can give a site a gradient or an asymmetry that the structure's symmetry forbids. Where it makes a site's atoms differ, the largest is given. An NQR line leaves out the hyperfine field of that order, which would split it.", "The remaining notes are on the crystal's structure and ground state.", "A non-collinear magnetic order, of which none was calculated, may be lower.", "In our tests on oxides, the gap in r²SCAN with a U missed measured ones by 0.5 eV on average, and was about as often too wide as too narrow.", "r²SCAN+U can choose the wrong magnetic order, or give one to a crystal that really has none."], "caution": "Some of these results are doubtful; see the notes after them.", "structure": {"cell": {"a": 12.534, "b": 3.031, "c": 9.564, "beta": 125.32}, "sites": [["Fe", "4i", 0.2441, 0, 0.6411], ["Fe", "4i", 0.463, 0, 0.2842], ["Ge", "2a", 0, 0, 0], ["O", "4i", 0.1096, 0, 0.6922], ["O", "4i", 0.1587, 0, 0.2109], ["O", "4i", 0.354, 0, 0.5402], ["O", "4i", 0.4445, 0, 0.0735]], "relaxed_in": "r²SCAN+U (U = 2.5 eV on Fe)", "starting_structure": "a calculated one from the Open Quantum Materials Database"}, "values": {"sites": {"Fe1": {"Vzz_1e21_V_per_m2": -2.6, "asymmetry": 0.38}, "Fe2": {"Vzz_1e21_V_per_m2": 1.2, "asymmetry": 0.93}, "Ge": {"Vzz_1e21_V_per_m2": -8.58, "asymmetry": 0.61, "isotope": "73Ge", "quadrupole_coupling_size_MHz": 40.6, "highest_NQR_line_MHz": 6.57}, "O1": {"Vzz_1e21_V_per_m2": -5.23, "asymmetry": 0.23, "Vzz_axis": "at 89° to its shortest bond (to Fe)", "isotope": "17O", "quadrupole_coupling_size_MHz": 3.24, "highest_NQR_line_MHz": 0.962}, "O2": {"Vzz_1e21_V_per_m2": 7.6, "asymmetry": 0.89, "Vzz_axis": "towards a neighbouring Ge", "isotope": "17O", "quadrupole_coupling_size_MHz": 4.7, "highest_NQR_line_MHz": 1.27}, "O3": {"Vzz_1e21_V_per_m2": 1.96, "asymmetry": 0.37, "Vzz_axis": "towards a neighbouring Fe", "isotope": "17O", "quadrupole_coupling_size_MHz": 1.21, "highest_NQR_line_MHz": 0.355}, "O4": {"Vzz_1e21_V_per_m2": -9.29, "asymmetry": 0.4, "Vzz_axis": "at 73° to its shortest bond (to Fe)", "isotope": "17O", "quadrupole_coupling_size_MHz": 5.75, "highest_NQR_line_MHz": 1.67}}}, "ground_state": {"method": "r²SCAN+U", "program": "dft", "energy_above_hull_meV_per_atom": 58, "magnetic_order": "antiferromagnetic"}, "notes_on_the_results": {"notes": ["By Löwdin's projections, O1's p orbital along the axis of Vzz holds 1.81 electrons, and the two across it 1.69 each on average; O2's p orbital along the axis of Vzz holds 1.59 electrons, and the two across it 1.78 each on average; O4's p orbital along the axis of Vzz holds 1.84 electrons, and the two across it 1.62 each on average. These counts move charge from anions to cations, so they compare only between sites with like neighbours, and to about 0.03 electron. In our tests such counts followed large changes of a gradient, but not always those of about 10%.", "Where the asymmetry is near 1, Vzz's sign and axis say little.", "The remaining notes are on the crystal's structure and ground state.", "In its magnetic order, a distortion strains the crystal by up to 0.3% and shifts atoms by up to 0.03 Å, which is averaged out in the structure that is given."]}, "run_times": {"this_property": ["r²SCAN+U single point with electric field gradients (26 atoms, 120 k-points, spin-polarised): 50 s on 16 vCPUs (AMD EPYC).", "r²SCAN+U single point (26 atoms, 120 k-points, spin-polarised): 64 s on 16 vCPUs (AMD EPYC).", "Together these used 30 vCPU-minutes."]}}